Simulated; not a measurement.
{"fragment": "(CH3)2NNH2", "formula": "C2H8N2", "covered_by": "C2H5*, 5 in the cell, or 4.9 a nm²", "face": "Ru(0001)", "about": "Part of a network of reactions for the thermal atomic layer deposition of Ru on itself. The slab was cut from the crystal at rev-vdW-DF2's lattice (a = 2.711, c = 4.276 Å), and is 6.4 Å thick, with its lowest 50% of atoms held. In rev-vdW-DF2's tests of this slab with Cl, CO and an adatom, a finer k-mesh than the energies' moved an energy of adsorption by up to 0.01 eV (0.5%), a wider cell (where the site was the same) by 0.01 eV (0.6%), and more held layers by 0.07 eV (3.3%), where the percentages are of those energies' mean size.", "method": "Plane-wave PAW DFT in our DFT code. rev-vdW-DF2 made the structures and vibrations, from starts that learned potentials proposed, and r²SCAN+rVV10, optB88-vdW and RPBE are single points on those structures. optB88-vdW is close kin to rev-vdW-DF2, so their agreement shows little. RPBE has no dispersion, so it binds large fragments too weakly, to the slab and to each other. A star marks what is adsorbed. Energies are electronic, with no zero-point energy unless they say so. PET-MAD ran with D3 dispersion. The slab is Ru64, with its lowest 32 atoms held, in a cell of 1.02 nm² by 25 Å, with a dipole correction. Its k-mesh is 2×2 shifted for structures and 3×3 shifted for energies, which are extrapolated from a Gaussian smearing of 0.2 eV. Each energy had a search for lower electronic states. rev-vdW-DF2's also tested for a magnet, and the other methods have spin only where it found one. In a bond or a structure the slab's atoms are marked (s) and the layer's (l), and z is from the slab's highest atom under the layer alone. Atoms count as bonded within 1.22 times the sum of their covalent radii plus 0.1 Å, and hollows of different stacking aren't told apart. Wavenumbers are with the slab held still, so by the reduced mass the stretch of a bond to one of its atoms is too low, by up to about half where that atom is much the lighter. The layer is held still too, so the stretch of a heavy atom's bond to one of its light atoms can be several times too low. The layer's copies are spectators, and whatever the equation names is added to them. Every structure has that same count, which stay whole on the slab but are arranged anew, and its energy is taken against the layer alone, as its own search arranged it, which needn't be the lowest way. What is added can squeeze the spectators into the rest of a small cell, which can cost more than on a wide face at this coverage. Only a metal atom that is added, bare or in a complex, may bond to spectators, and not if one of its ligands is their like. Any other bond to one counts as another species, and so as another step. Whether such a layer would form, or last at a process's temperature, isn't tested here.", "the_layer_alone_in_rev-vdW-DF2": {"copies_by_their_bonds": {"C to 3 Ru; H to 1 Ru": 2, "C to 2 Ru": 1, "C to 3 Ru; H to 1 Ru (×2)": 1, "C to 1 Ru": 1}}, "known_errors": ["Against 9 binding energies of H, O and small molecules on Ru, Rh and Ir, derived from measurements, the mean absolute error was 0.33 eV (29% of the mean size) in rev-vdW-DF2, 0.49 (43%) in r²SCAN+rVV10, 0.33 (29%) in optB88-vdW and 0.29 (25%) in RPBE. In rev-vdW-DF2, all of them were too strong. RPBE's error is mostly that of NH₃ and two alkanes, which it binds too weakly or not at all. In rev-vdW-DF2, 7 differences between them of over 0.2 eV (0.61 on average) were 25% off, and 100% had the right sign. So rev-vdW-DF2 missed our pass mark (0.2 eV and 25%, with differences under 50% off and 85% right in sign). Trends between faces are barely tested. No measured case had a halogen, a precursor or a large ligand, or was on Mo or a compound.", "That check is of clean faces. Among spectators only two values were checked, water's binding among O on Ru and CO's barrier to burning among O on Rh (with 0.44 of a layer, against the measured 0.5), and the mean absolute error was 0.18 eV (20% of the mean size) in rev-vdW-DF2, 0.33 (37%) in r²SCAN+rVV10, 0.18 (21%) in optB88-vdW and 0.27 (30%) in RPBE. These are too few for a pass.", "A lower arrangement may exist. A fragment that is no step's reactant has seldom had such a start.", "Of 161 random states and tops on covered faces, a search twice as long from another seed found one lower by over 0.1 eV for 29 (18%), by 1.12 eV at most, and only a higher one for 25. It found one for 1 of the 2 that had none.", "In 14 random cases with no spin in the narrower cells, VASP's r²SCAN+rVV10 gave the saddles' heights over their two ends within 0.008 eV of this program's on average (1.0% of their mean size), and 0.04 eV at worst."], "search": "The learned potential PET-MAD relaxed 72 starts, and then 32 changes to the lowest. Another learned potential relaxed the lowest again. DFT relaxed 5 of the proposed structures.", "reaction": "(CH3)2NNH2(g) → (CH3)2NNH2*", "its_energy_eV": {"covered": {"rev-vdW-DF2": -0.91, "r²SCAN+rVV10": -1.09, "optB88-vdW": -1.0, "RPBE": 0.49, "range": "1.58 eV, 181% of their mean size (0.18 eV without RPBE)", "signs": "differ, but only by RPBE's"}, "clean": {"rev-vdW-DF2": -1.81, "r²SCAN+rVV10": -2.06, "optB88-vdW": -1.81, "RPBE": -0.49}}, "rise_from_the_clean_face_eV": {"rev-vdW-DF2": 0.9, "r²SCAN+rVV10": 0.97, "optB88-vdW": 0.8, "RPBE": 0.98, "range": "0.18 eV, 20% of their mean size (0.17 eV without RPBE)", "signs": "agree"}, "in_rev-vdW-DF2": {"bonded": "N to 1 Ru", "bonded_on_the_clean_face": "N to 1 Ru (×2)", "bonds_to_the_slab_Å": {"N10–Ru(s)": [2.23]}, "own_bonds_Å": {"C1–N5": 1.46, "N5–C6": 1.45, "N5–N10": 1.45}, "bader_charge_e": 0.08, "bader_charges_e": {"C1": 0.32, "N5": -0.64, "C6": 0.33, "N10": -0.69}, "work_function_eV": {"the_layer_alone": 3.69, "with_it": 3.13}, "wavenumbers_cm-1": "69 78 93 140 147 228 287 302 372 429 522 573 788 944 1012 1066 1074 1115 1174 1214 1290 1369 1393 1403 1421 1434 1444 1550 2812 2839 2858 2970 3013 3017 3203 3307", "to_the_nearest_spectators_Å": ["H11–H(l) 2.04", "H12–H(l) 2.14", "H7–H(l) 2.32"], "structure_Å": "C1 0.00 0.00 4.52; H2 -0.98 -0.39 4.88; H3 -0.07 1.09 4.42; H4 0.77 -0.24 5.26; N5 0.39 -0.59 3.23; C6 0.49 -2.03 3.32; H7 -0.47 -2.51 3.61; H8 0.79 -2.43 2.33; H9 1.26 -2.29 4.06; N10 -0.59 -0.23 2.23; H11 -1.51 -0.65 2.45; H12 -0.71 0.79 2.28; Ru(s) -0.45 -0.39 0.00; H(l) -3.03 0.30 3.41; H(l) -2.33 2.19 2.44; H(l) -1.80 -3.18 1.83"}, "run_times": ["a search for a fragment's layers with the learned potential PET-MAD (141 atoms): 2,943 s on 16 vCPUs (AMD EPYC).", "anneals by molecular dynamics, and relaxations with a learned potential, and not DFT (99 atoms): 108 s on one shared H100.", "relaxations with a learned potential, and not DFT, 2 runs (99 to 111 atoms): 2 to 3 s each on one shared H100.", "rev-vdW-DF2 relaxation of a slab in our DFT code, 10 runs (99 to 111 atoms): 84 to 498 s each on 16 vCPUs (AMD EPYC, Intel Xeon).", "rev-vdW-DF2 single point on a slab in our DFT code, with a search for lower electronic states, 3 runs (99 to 111 atoms): 53 to 577 s each on 16 vCPUs (AMD EPYC, Intel Xeon).", "a search for a fragment's poses with the learned potential PET-MAD (76 atoms): 376 s on 16 vCPUs (AMD EPYC).", "a search for a fragment's poses among spectators with the learned potential PET-MAD (111 atoms): 667 s on 16 vCPUs (AMD EPYC).", "r²SCAN+rVV10 single point on a slab in our DFT code, with a search for lower electronic states, 2 runs (99 to 111 atoms): 129 to 186 s each on 16 vCPUs (AMD EPYC).", "optB88-vdW single point on a slab in our DFT code, with a search for lower electronic states, 2 runs (99 to 111 atoms): 46 to 57 s each on 16 vCPUs (AMD EPYC).", "RPBE single point on a slab in our DFT code, with a search for lower electronic states, 2 runs (99 to 111 atoms): 39 to 50 s each on 16 vCPUs (AMD EPYC).", "rev-vdW-DF2 force constants of an adsorbate by finite differences in our DFT code, 2 runs (111 atoms): 575 to 929 s each on 16 vCPUs (AMD EPYC, Intel Xeon)."]}